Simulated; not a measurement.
{"formula": "K3(CO3)F", "space_group": "R-3c", "property": "point defect", "of": {"defect": "N on O's site"}, "method": {"name": "r²SCAN supercell at one k-point, searched from several starting structures in PBEsol, corrected for its size, and set against HSE06's band edges", "program": "VASP 6.6.1, with our DFT code for the band edges and the permittivity, and pydefect 0.10.1 for the correction", "known_error": "Twenty-four acceptors' levels were 0.26 eV from measured ones on average, and mostly too deep; formation energies were 0.5 eV off for Schottky and Frenkel pairs, nearly all in halides, and a like calculation of neutral oxygen vacancies was 0.8 eV off."}, "notes": ["Charges from +1 to −1 were calculated, in a supercell of 64 atoms whose images lie 10.1 Å apart. There, at one mean-value k-point, away from Γ, VASP relaxed nine defect structures with PBEsol, and then, with r²SCAN, the best at each charge that the defect held. A relaxation stops, often at its first step in the second functional, once it is predicted to gain under 4 meV more in the first or 8 meV in the second, and that gain is counted. One that runs out of steps may have up to 50 meV left. The size correction (after Kumagai and Oba) uses a static permittivity of 6.0 to 6.6 by axis.", "Only the nearest neighbours are listed, so longer bonds may be left out.", "The remaining notes are on the crystal's structure and ground state.", "The gap in r²SCAN is typically 20 to 30% too narrow, by our tests."], "caution": "Some of these results are doubtful; see the notes after them.", "structure": {"cell": {"a": 7.421, "c": 16.106}, "sites": [["K", "18e", 0.4305, 0, 0.25], ["C", "6a", 0, 0, 0.25], ["O", "18e", 0.8254, 0, 0.25], ["F", "6b", 0, 0, 0]], "relaxed_in": "r²SCAN", "starting_structure": "a measured one from the Crystallography Open Database"}, "values": {"stable_charges": null, "transition_levels": null, "formation_energy_with_fermi_level_at_valence_band_top_eV": null, "formation_energy_with_fermi_level_in_mid_gap_eV": null}, "ground_state": {"method": "r²SCAN", "program": "our DFT code", "energy_above_hull_meV_per_atom": 3, "magnetic_order": "none"}, "notes_on_the_results": {"notes": ["The band edges are HSE06's, by our DFT code, 5.9 eV apart. Aligned by the mean electrostatic potential, HSE06's valence-band top lies 0.89 eV below r²SCAN's, and its conduction-band bottom 0.30 eV above r²SCAN's, whose gap is 4.68 eV with the supercell's settings. Unless it is said below, a deep level stays put while those edges move, so its depth changes by that edge's shift.", "The defect's levels aren't settled, since at a charge of +1 a run didn't finish or didn't settle.", "The study goes on without counting those runs of the defect, so none of the numbers below is settled. As the Fermi level rises through the gap, the defect's charge goes from +1 to 0, then −1. (+1/0) lies 0.14 eV above the valence-band top and 5.74 eV below the conduction-band bottom. (0/−1) lies 3.44 eV above the valence-band top and 2.43 eV below the conduction-band bottom. A missing state could only deepen the acceptor level.", "At a charge of −1, it has 1 C at 1.30 Å, where O had 1 C at 1.30 Å. At a charge of 0, with one unpaired electron and 71% of the atoms' spin on one N, it has 1 C at 1.32 Å, where O had 1 C at 1.30 Å. At a charge of +1, it has 1 C at 1.30 Å, where O had 1 C at 1.30 Å.", "Formation energy, not settled: 1.73 eV with the Fermi level in mid-gap (1.60 eV at the valence-band top and −0.70 eV at the conduction-band bottom), under the conditions of growth that favour the defect most, with chemical potentials, counted from the elements at 0 K, of −1.03 eV for N and −3.52 eV for O, in equilibrium with N₂ gas at 1000 K and 1 bar, solid K₂CO₃ from the Materials Project and solid K₂CN₂ from the Materials Project. Where the energy is below zero, the defect would form until it had moved the Fermi level. These energies put the crystal 3 meV per atom above its competing phases of other formulas, which is within the functional's error, so it is taken as level with them, which narrows the chemical potentials' range or fixes them.", "At a charge of −1 the defect can capture a hole from the valence-band top, which frees 3.44 eV. Its luminescence isn't settled, since its levels aren't, so these numbers are only for information. The atoms then move, by 2.5 amu^½ Å in mass-weighted distance, and give 1.28 eV to phonons, so the emission peaks at 2.16 eV. Of that relaxation, 0.58 eV is the correction for the cell's size, mostly for the ions' polarisation beyond it. The motion and its forces are only those within the cell. By the forces that set off that motion, the phonons' mean energy is 91 meV, and so the Huang–Rhys factor is 14. That makes the band 0.81 eV wide at half its height in the cold, and 0.83 eV at 300 K. The two states' parabolas cross 0.91 eV up, which is the classical barrier to capture without light. Any error in HSE06's gap passes into these energies.", "At a charge of +1 at least one starting structure didn't settle, or rearranged the whole cell, and is left out. (+1/0) lies inside r²SCAN's own valence band, and is in the gap only if it really stays put while that edge moves to HSE06's."]}, "run_times": {"this_property": ["Our DFT code, r²SCAN single point (16 atoms, 50 k-points): 9 s on 4 vCPUs (AMD EPYC).", "Our DFT code, HSE06 single point (16 atoms, 3×3×3 k-mesh): 16 s on 16 vCPUs (AMD EPYC).", "Our DFT code, r²SCAN single point with band energies (16 atoms, 80 k-points, bands at 4 k-points): 12 s on 4 vCPUs (AMD EPYC).", "Our DFT code, r²SCAN DFPT Γ-point phonons, permittivity and Born charges with their ground state (16 atoms, 50 k-points, further k-points of its own for the field's response): 29 s on 16 vCPUs (AMD EPYC).", "pydefect, finite-size charge corrections, 9 runs: 2 to 3 s each on 4 vCPUs, summing to 22 s.", "Its runs, timed or not, include those on the perfect crystal, and any on an element, but not those behind its hull of competing phases."]}}